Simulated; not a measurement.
{"material": "amorphous SiO₂/largely crystalline HfO₂ with an oxide layer of 75% Al and 25% W", "family": "dipole layers between amorphous silica and largely crystalline hafnia", "design": {"dopant": "W", "codopant": "Al", "share": 75}, "added_cations_1e14_per_cm2": {"Al": 5.44, "W": 1.81}, "method": "Learned potentials made this structure. NEP89 quenched the two films, and PET-MAD relaxed them, and then, with every mass set to 25 u, melted the middle of the stack at 5000 K, held it at 3200 K for 4.5 ps, cooled it to 1400 K in 9 ps and then to 100 K, and relaxed it. r²SCAN at 500 eV (PAW, Γ point, dipole correction) then relaxed it for up to 12 steps, towards 0.12 eV/Å. Atoms tagged 0 stayed where the potentials put them, and those tagged 2 moved as one body. The undoped stacks' and crystalline oxides' values were calculated beforehand in the DFT code, with the same PAW files. A threshold shift is the vacuum step of a blank, which is the same stack with a layer of HfO₂, less this stack's.", "check_against_measurements": "This method missed its check: for six elements, differences between mean shifts were 0.32 V off, where 0.25 was allowed and predicting no change gives 0.44. That supports a large change's direction, and not its size. The other quantities are unchecked. Measured with Al alone, in other stacks: +40 mV for each 10¹⁴/cm² (Suarez-Segovia et al., IEEE Electron Device Letters), and +0.12 V for 0.56 nm of its oxide (Zheng et al., IEEE Transactions on Electron Devices, 2022). No measured shift was compared for W.", "limits": "There is no silicon channel, gate metal or fixed charge, and the layer was put at the interface by hand. The potentials have no explicit long-range electrostatics. PET-MAD's energies favour large dipoles more than r²SCAN's do, so it probably exaggerates differences between layers. The slab's free faces can set its gap. The melt's height is fixed by an assumed volume for each oxide, which the added thickness mostly repeats.", "note": "This is one small glass. Its step scatters from glass to glass by 0.6 to 1.2 V, depending on the layer, so only the mean of many is a prediction. A state's shares are as the DFT code divides it among the atoms, and another division would give other shares.", "zero_of_the_shifts": "The blank only adds HfO₂ to HfO₂, which should shift nothing, yet its vacuum step lies 0.26 ± 0.05 V from that of the stack with no layer, for an unknown cause. So the zero of these shifts is unsure by about that much, and those from the blank were mostly more negative than the measured ones.", "threshold_shift_of_all_cells_V": {"mean": 0.065, "standard_error": 0.077, "cells": 125, "mean_from_the_stack_with_no_layer": 0.329}, "r2SCAN": {"vacuum_step_hafnia_less_silica_eV": -1.669, "slab_gap_eV": 3.196, "highest_filled_state_shares": {"O": 0.94, "Si": 0.01, "Hf": 0.02, "Al": 0.03, "W": 0.0}, "lowest_empty_state_shares": {"O": 0.38, "Si": 0.01, "Hf": 0.06, "Al": 0.01, "W": 0.55}, "threshold_shift_V": 0.902, "largest_force_left_eV_per_angstrom": 0.096, "dopants": {"Al": {"effective_coordination_number": 3.8, "oxygen_bond_angstrom": 1.767, "share_of_its_oxygens_on_Si": 0.38, "share_of_its_oxygens_on_Hf": 0.48}, "W": {"effective_coordination_number": 4.65, "oxygen_bond_angstrom": 1.842, "share_of_its_oxygens_on_Si": 0.2, "share_of_its_oxygens_on_Hf": 0.4}}, "Si_O_Si_bridges": 43, "oxygens_on_one_Si": 10, "O_O_bonds": 0}, "structure_from_the_learned_potentials": {"cell_angstrom": [10.5, 10.5, 29.0], "elements": "O Si Si O O Si Si O O Si O O O O O O Si Si O O O O O Si O O O O O Si O O Si Si Si O O O O O Si O Si O O Si O Si O O O O O O Si Si Si O Si O Si O O O O O Si Si Si O O O O O Hf O O O O O Hf O Hf O Hf O O O O Hf O O O O O Hf O Hf Hf O Hf O O Hf Hf O O O O Hf O O Hf O O Hf Hf O Hf Hf O Hf Hf O O O Hf O O O O Hf O Hf O O Hf Hf O O O O O O Al O Al O O O O W O O Al O O O O O W O Al Al O O Al", "tags": "10001001011011011111001100001111101001110010110010011001110010110010011122221221212122121122222112222121121211221221121211111121211221122211111111111111111111111111111", "positions_angstrom": [[4.46, 6.898, 15.638], [0.858, 0.258, 6.529], [0.683, 7.931, 6.182], [0.767, 7.976, 7.812], [7.538, 1.791, 12.992], [5.648, 7.048, 6.436], [1.409, 3.101, 6.594], [4.613, 5.71, 12.525], [6.904, 7.275, 5.384], [3.203, 1.437, 11.855], [9.82, 5.639, 11.567], [8.52, 2.298, 8.057], [4.833, 1.46, 12.05], [6.568, 10.101, 11.974], [2.857, 6.079, 7.901], [2.197, 10.407, 11.773], [3.327, 6.521, 11.959], [6.48, 1.206, 11.886], [8.5, 8.442, 11.583], [1.279, 3.97, 10.617], [10.346, 3.455, 6.336], [1.143, 9.414, 5.648], [0.353, 1.646, 10.13], [9.533, 9.004, 12.73], [4.306, 6.373, 5.78], [8.108, 4.556, 6.835], [7.948, 8.412, 7.468], [8.141, 2.042, 5.584], [9.832, 0.092, 12.494], [7.826, 2.738, 9.491], [10.113, 2.939, 13.178], [2.345, 2.065, 13.051], [6.14, 6.217, 12.325], [8.178, 8.204, 5.848], [7.001, 8.844, 11.07], [1.36, 10.481, 8.052], [1.685, 6.778, 5.654], [2.934, 2.01, 10.369], [6.657, 9.248, 9.52], [3.212, 8.03, 12.611], [8.206, 0.493, 6.137], [6.148, 6.028, 7.584], [8.807, 2.323, 13.93], [6.993, 0.261, 7.232], [1.916, 5.799, 12.306], [2.03, 9.095, 12.844], [1.627, 2.932, 8.182], [8.802, 3.104, 6.66], [10.373, 9.481, 10.036], [5.395, 8.51, 7.165], [6.852, 3.969, 9.086], [8.869, 3.543, 10.442], [2.349, 8.544, 9.452], [9.749, 0.4, 6.652], [2.838, 5.842, 6.307], [1.534, 2.644, 9.77], [8.539, 5.114, 10.734], [7.21, 5.215, 11.674], [6.639, 9.308, 7.901], [1.596, 1.596, 5.961], [0.862, 5.417, 11.122], [2.412, 4.269, 6.022], [6.08, 7.574, 11.459], [7.005, 1.663, 10.386], [9.667, 7.594, 5.658], [8.064, 9.692, 5.143], [2.458, 6.921, 9.257], [0.899, 9.18, 8.903], [7.376, 5.182, 8.153], [8.324, 5.917, 9.292], [9.874, 1.406, 14.965], [3.585, 6.52, 10.36], [4.579, 6.618, 22.046], [4.249, 8.367, 23.857], [3.1, 10.118, 23.431], [7.057, 4.868, 23.811], [0.381, 6.685, 18.198], [9.502, 8.37, 23.854], [7.1, 10.121, 21.851], [3.48, 9.303, 16.774], [0.436, 1.368, 22.324], [8.977, 8.633, 14.193], [5.693, 4.867, 22.332], [8.102, 0.233, 16.259], [3.103, 3.117, 23.428], [1.805, 4.873, 23.807], [3.062, 4.981, 20.118], [7.106, 6.612, 21.849], [4.041, 3.372, 18.485], [9.67, 0.954, 17.059], [4.576, 3.118, 22.038], [4.575, 10.12, 22.046], [9.827, 6.621, 22.041], [1.804, 1.368, 23.797], [9.501, 4.873, 23.857], [1.935, 10.276, 19.74], [3.091, 8.468, 19.472], [8.356, 6.618, 23.434], [5.691, 1.37, 22.336], [9.499, 1.364, 23.852], [8.354, 3.119, 23.439], [9.214, 2.688, 17.832], [1.851, 3.122, 21.845], [2.403, 2.961, 19.87], [7.146, 6.467, 19.647], [7.106, 3.118, 21.853], [0.728, 10.22, 18.053], [9.827, 3.122, 22.049], [8.117, 6.129, 15.979], [7.765, 4.033, 16.725], [9.82, 10.118, 22.036], [7.06, 8.367, 23.803], [10.221, 4.332, 18.461], [1.851, 10.115, 21.844], [1.855, 6.617, 21.844], [5.236, 1.666, 18.4], [9.882, 8.702, 18.689], [4.245, 1.372, 23.857], [7.08, 9.982, 19.768], [3.103, 6.617, 23.432], [3.429, 6.337, 18.027], [4.682, 8.352, 18.223], [1.94, 6.634, 19.689], [5.728, 5.112, 20.073], [0.598, 4.908, 20.177], [1.045, 6.367, 9.831], [0.442, 4.872, 22.33], [8.335, 8.136, 19.771], [1.808, 8.37, 23.801], [8.781, 10.45, 18.795], [0.705, 8.413, 20.206], [8.354, 10.117, 23.433], [7.057, 1.372, 23.812], [10.256, 6.627, 16.168], [5.802, 8.314, 20.128], [4.247, 4.864, 23.852], [0.44, 8.371, 22.326], [5.689, 8.369, 22.332], [9.382, 8.393, 16.774], [3.819, 1.472, 16.835], [6.101, 1.227, 20.184], [0.884, 1.452, 20.245], [8.35, 5.155, 18.674], [1.457, 3.149, 18.103], [0.335, 0.277, 11.094], [2.928, 4.362, 15.964], [4.389, 5.029, 18.932], [10.135, 4.703, 16.525], [8.058, 3.301, 14.967], [5.945, 4.928, 16.433], [5.712, 10.098, 18.211], [3.227, 0.125, 15.582], [1.819, 1.685, 15.608], [6.59, 6.458, 13.875], [3.01, 6.042, 16.175], [1.567, 6.85, 15.613], [3.367, 1.149, 19.572], [6.615, 2.642, 17.55], [2.042, 9.8, 14.33], [0.581, 8.4, 12.604], [6.278, 6.591, 15.669], [6.616, 8.39, 15.915], [2.667, 2.898, 16.749], [8.165, 9.141, 15.65], [4.599, 0.153, 14.596], [6.101, 6.933, 17.97], [0.888, 2.063, 14.064]]}, "structure_after_r2SCAN": {"cell_angstrom": [10.5, 10.5, 29.0], "elements": "O Si Si O O Si Si O O Si O O O O O O Si Si O O O O O Si O O O O O Si O O Si Si Si O O O O O Si O Si O O Si O Si O O O O O O Si Si Si O Si O Si O O O O O Si Si Si O O O O O Hf O O O O O Hf O Hf O Hf O O O O Hf O O O O O Hf O Hf Hf O Hf O O Hf Hf O O O O Hf O O Hf O O Hf Hf O Hf Hf O Hf Hf O O O Hf O O O O Hf O Hf O O Hf Hf O O O O O O Al O Al O O O O W O O Al O O O O O W O Al Al O O Al", "tags": "10001001011011011111001100001111101001110010110010011001110010110010011122221221212122121122222112222121121211221221121211111121211221122211111111111111111111111111111", "positions_angstrom": [[4.387, 7.07, 15.521], [0.858, 0.258, 6.529], [0.683, 7.931, 6.182], [0.767, 7.976, 7.812], [7.499, 1.851, 12.958], [5.648, 7.048, 6.436], [1.409, 3.101, 6.594], [4.605, 5.754, 12.523], [6.904, 7.275, 5.384], [3.184, 1.438, 11.804], [9.814, 5.652, 11.562], [8.52, 2.298, 8.057], [4.812, 1.466, 12.007], [6.571, 10.123, 11.979], [2.857, 6.079, 7.901], [2.186, 10.425, 11.722], [3.316, 6.553, 11.954], [6.458, 1.226, 11.859], [8.484, 8.463, 11.552], [1.297, 3.997, 10.614], [10.346, 3.455, 6.336], [1.143, 9.414, 5.648], [0.339, 1.69, 10.131], [9.519, 9.044, 12.683], [4.306, 6.373, 5.78], [8.108, 4.556, 6.835], [7.948, 8.412, 7.468], [8.141, 2.042, 5.584], [9.814, 0.128, 12.449], [7.826, 2.741, 9.487], [10.078, 3.041, 13.093], [2.312, 2.079, 12.986], [6.123, 6.271, 12.292], [8.178, 8.204, 5.848], [6.986, 8.874, 11.053], [1.36, 10.481, 8.052], [1.685, 6.778, 5.654], [2.931, 2.023, 10.326], [6.658, 9.29, 9.513], [3.192, 8.068, 12.597], [8.206, 0.493, 6.137], [6.148, 6.028, 7.584], [8.77, 2.432, 13.855], [6.993, 0.261, 7.232], [1.904, 5.833, 12.298], [2.006, 9.131, 12.815], [1.627, 2.932, 8.182], [8.802, 3.104, 6.66], [10.363, 9.499, 10.023], [5.395, 8.51, 7.165], [6.852, 3.969, 9.086], [8.848, 3.55, 10.456], [2.346, 8.551, 9.457], [9.749, 0.4, 6.652], [2.838, 5.842, 6.307], [1.529, 2.671, 9.763], [8.531, 5.125, 10.734], [7.199, 5.257, 11.669], [6.639, 9.308, 7.901], [1.596, 1.596, 5.961], [0.855, 5.438, 11.114], [2.412, 4.269, 6.022], [6.052, 7.606, 11.399], [6.996, 1.659, 10.363], [9.667, 7.594, 5.658], [8.064, 9.692, 5.143], [2.454, 6.927, 9.248], [0.899, 9.18, 8.903], [7.376, 5.182, 8.153], [8.329, 5.914, 9.285], [9.826, 1.51, 14.871], [3.574, 6.526, 10.357], [4.505, 6.806, 21.919], [4.175, 8.555, 23.73], [3.027, 10.306, 23.304], [6.984, 5.056, 23.684], [0.329, 6.9, 18.071], [9.428, 8.558, 23.727], [7.027, 10.309, 21.724], [3.381, 9.505, 16.721], [0.363, 1.556, 22.198], [8.961, 8.692, 14.151], [5.62, 5.055, 22.205], [8.012, 0.402, 16.14], [3.03, 3.305, 23.302], [1.732, 5.061, 23.68], [2.994, 5.169, 19.987], [7.033, 6.8, 21.722], [3.984, 3.553, 18.369], [9.582, 1.099, 16.97], [4.503, 3.306, 21.911], [4.501, 10.308, 21.919], [9.754, 6.809, 21.914], [1.73, 1.556, 23.67], [9.428, 5.061, 23.73], [1.866, 10.464, 19.616], [3.027, 8.645, 19.379], [8.283, 6.806, 23.307], [5.618, 1.558, 22.209], [9.426, 1.552, 23.726], [8.281, 3.307, 23.312], [9.162, 2.862, 17.693], [1.777, 3.31, 21.718], [2.344, 3.149, 19.748], [7.078, 6.638, 19.52], [7.033, 3.306, 21.726], [0.654, 10.392, 17.939], [9.753, 3.31, 21.922], [8.039, 6.308, 15.931], [7.709, 4.207, 16.607], [9.747, 10.306, 21.909], [6.986, 8.556, 23.676], [10.155, 4.49, 18.333], [1.777, 10.303, 21.717], [1.782, 6.805, 21.717], [5.178, 1.848, 18.271], [9.812, 8.867, 18.584], [4.172, 1.56, 23.73], [7.002, 10.17, 19.645], [3.03, 6.805, 23.305], [3.345, 6.52, 17.9], [4.612, 8.542, 18.129], [1.868, 6.819, 19.56], [5.647, 5.307, 19.953], [0.523, 5.094, 20.05], [1.036, 6.382, 9.822], [0.368, 5.06, 22.203], [8.253, 8.311, 19.644], [1.734, 8.558, 23.674], [8.711, 10.625, 18.691], [0.637, 8.6, 20.093], [8.281, 10.305, 23.306], [6.984, 1.56, 23.685], [10.181, 6.832, 16.034], [5.729, 8.507, 20.007], [4.174, 5.052, 23.725], [0.367, 8.559, 22.199], [5.616, 8.557, 22.206], [9.298, 8.583, 16.683], [3.786, 1.673, 16.691], [6.028, 1.413, 20.06], [0.818, 1.642, 20.117], [8.281, 5.318, 18.575], [1.408, 3.336, 17.976], [0.321, 0.305, 11.058], [2.865, 4.543, 15.842], [4.32, 5.217, 18.8], [10.057, 4.907, 16.416], [8.03, 3.447, 14.865], [5.874, 5.091, 16.339], [5.651, 10.278, 18.089], [3.167, 0.292, 15.488], [1.758, 1.838, 15.516], [6.578, 6.61, 13.815], [2.931, 6.222, 16.048], [1.495, 7.029, 15.479], [3.296, 1.33, 19.438], [6.573, 2.812, 17.447], [1.996, 9.895, 14.27], [0.562, 8.433, 12.567], [6.206, 6.767, 15.602], [6.54, 8.571, 15.816], [2.614, 3.078, 16.626], [8.092, 9.305, 15.547], [4.557, 0.265, 14.53], [6.015, 7.102, 17.857], [0.84, 2.155, 13.972]]}, "run_times": ["melt and quench of 2 cells with the learned potential PET-MAD, 64 runs (167 atoms): 2,477 to 5,431 s each on 4 vCPUs (AMD EPYC, Intel Xeon).", "r²SCAN relaxation, 128 runs (167 atoms): 90 to 1,024 s each on 16 vCPUs (AMD EPYC, Intel Xeon).", "HSE06 single point, 4 runs (167 atoms): 403 to 511 s each on 16 vCPUs (AMD EPYC)."]}